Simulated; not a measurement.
{"formula": "MgSiO3", "space_group": "R-3", "property": "point defect", "of": {"defect": "Mg on Si's site"}, "method": {"name": "r²SCAN supercell at one k-point, searched from several starting structures in PBEsol, corrected for its size, and set against HSE06's band edges", "program": "VASP 6.6.1, with our DFT code for the band edges and the permittivity, and pydefect 0.10.1 for the correction", "known_error": "This sort of defect wasn't checked systematically, but donors' levels deeper than 0.1 eV were 0.4 eV from measured ones on average, and anion vacancies' 0.6 eV, and localised holes were up to 0.8 eV too deep; formation energies were 0.5 eV off for Schottky and Frenkel pairs, nearly all in halides, and a like calculation of neutral oxygen vacancies was 0.8 eV off."}, "notes": ["Charges from +2 to −2 were calculated, in a supercell of 80 atoms whose images lie 9.5 Å apart. There, at one mean-value k-point, away from Γ, VASP relaxed 17 defect structures with PBEsol, and then, with r²SCAN, the best at each charge that the defect held. A relaxation stops, often at its first step in the second functional, once it is predicted to gain under 4 meV more in the first or 8 meV in the second, and that gain is counted. One that runs out of steps may have up to 50 meV left. The size correction (after Kumagai and Oba) uses a static permittivity of 9.2 to 9.3 by axis.", "The remaining notes are on the crystal's structure and ground state.", "The gap in r²SCAN is typically 20 to 30% too narrow, by our tests."], "caution": "Some of these results are doubtful; see the notes after them.", "values": {"host_band_gap_eV": 8.13, "stable_charges": [0, -1, -2], "further_charges_may_be_stable": true, "transition_levels": [{"charges": "0/-1", "above_valence_band_eV": null, "below_conduction_band_eV": null}, {"charges": "-1/-2", "above_valence_band_eV": 2.93, "below_conduction_band_eV": 5.2, "kind": "hole localised at the defect"}], "formation_energy_with_fermi_level_at_valence_band_top_eV": {"0": null, "-1": 5.42, "-2": 8.36}, "formation_energy_with_fermi_level_in_mid_gap_eV": 0.22, "growth_for_these_energies": {"favours_the_defect": "most", "chemical_potentials_from_elements_at_0_K_eV": {"Mg": -5.14, "Si": -6.86}, "in_equilibrium_with": ["the phases into which the crystal would decompose, in its place", "O₂ gas at 1000 K and 1 bar", "solid SiO₂ from the Materials Project", "solid Mg₂SiO₄ from the Materials Project"]}, "opposite_growth": {"chemical_potentials_from_elements_at_0_K_eV": {"Mg": -1.71, "Si": 0.0}, "in_equilibrium_with": ["the phases into which the crystal would decompose, in its place", "elemental Si", "solid SiO₂ from the Materials Project", "solid Mg₂SiO₄ from the Materials Project"], "adds_to_formation_energy_eV": 3.43}, "unpaired_electrons": {"-1": 1, "-2": 0}, "capture_of_a_carrier": {"charge_before": -1, "captures": "electron", "zero_phonon_line_eV": 5.2, "relaxation_energy_eV": 1.61, "mean_phonon_energy_meV": 85, "huang_rhys_factor": 18.8, "classical_barrier_to_nonradiative_capture_eV": 2.01, "emission_peak_if_radiative_eV": 3.6, "emission_width_at_300_K_eV": 0.9}}, "structure": {"cell": {"a": 4.731, "c": 13.562}, "sites": [["Mg", "6c", 0, 0, 0.1404], ["Si", "6c", 0, 0, 0.3422], ["O", "18f", 0.0113, 0.3807, 0.9264]], "relaxed_in": "r²SCAN", "starting_structure": "a calculated one from the Materials Project"}, "ground_state": {"method": "r²SCAN", "program": "our DFT code", "energy_above_hull_meV_per_atom": 109, "magnetic_order": "none"}, "notes_on_the_results": {"notes": ["Aligned by the mean electrostatic potential, HSE06's valence-band top lies 0.89 eV below r²SCAN's, and its conduction-band bottom 0.16 eV above r²SCAN's, whose gap is 7.09 eV with the supercell's settings. Unless it is said below, a deep level stays put while those edges move, so its depth changes by that edge's shift.", "The level (0/−1) isn't given: a further hole may well be held like the one before it, but this method can't show how deeply. At the level (−1/−2) the hole is localised on a pair of O that were 2.40 Å apart. Its energy is taken from the orbital that it empties, in the distorted cell with that orbital filled, since r²SCAN would spread it out, and moves with the valence-band top from r²SCAN to HSE06. It isn't known whether the defect can turn positive.", "At a charge of −2, it has 6 O at 1.92 to 2.03 Å, where Si had 6 O at 1.76 to 1.83 Å. At a charge of −1 the defect has the localised hole. It is shared by two O, which close from 2.40 to 2.15 Å and hold 49% and 38% of its orbital.", "These energies put the crystal 102 meV per atom above its competing phases of other formulas, so it is taken as level with them, which narrows the chemical potentials' range or fixes them.", "At a charge of −1 the defect can capture an electron from the conduction-band bottom, which frees 5.20 eV. The atoms then move, by 1.4 amu^½ Å in mass-weighted distance, and give 1.61 eV to phonons, so the emission peaks at 3.60 eV. Of that relaxation, 0.48 eV is the correction for the cell's size, mostly for the ions' polarisation beyond it. The motion and its forces are only those within the cell. By the forces that set off that motion, the phonons' mean energy is 85 meV, and so the Huang–Rhys factor is 19. That makes the band 0.87 eV wide at half its height in the cold, and 0.90 eV at 300 K. The two states' parabolas cross 2.0 eV up, which is the classical barrier to capture without light. Any error in HSE06's gap passes into these energies. Stiff modes rule the phonons' mean energy, so the Huang–Rhys factor is a lower bound. In our tests in GaN, this method's emission peaks were 0.15 to 0.9 eV too low.", "These further numbers aren't settled. States at a charge of +1 and 0 aren't counted, since this method can't put a further, loosely held hole on the same footing as the trapped first one. If they are counted, then by r²SCAN's own states, at +2, +1, 0, −1 and −2, without the trapped one, (+1/0) lies 0.98 eV above the valence-band top, and (0/−1) lies 1.63 eV above the valence-band top.", "By this method a hole also traps itself in the perfect crystal, by 0.93 eV, so no more than the rest of its depth binds it to the defect.", "These numbers aren't settled, and are only for information. With the Fermi level at the valence-band top, the formation energy came out at 5.17 eV or less at a charge of 0. A bound isn't a run's energy, but that of the next charge with a weakly bound carrier added.", "O₂ is taken as no richer than at 1000 K and 1 bar, and all else is at 0 K. With the Fermi level less than 3.96 eV below the conduction-band bottom its energy is below zero, so it would form until it had pushed the Fermi level back. No growth is in equilibrium with so unstable a crystal. Its own atoms' chemical potentials are on average 0.10 eV higher than those that are used, and one element's may be many times that, which would shift the formation energies, but not the levels.", "Only the nearest neighbours are listed, so longer bonds may be left out. HSE06 often makes so wide a gap too narrow, by a few tenths of an eV or, in the widest, by over 2 eV, so levels may lie further from one edge or both than is given, and one just inside the true gap may be missed. The edges' error also passes into the formation energies of charged states, and of those with a shallow or localised carrier.", "The remaining notes are on the crystal's structure and ground state.", "The crystal lies 109 meV per atom above another structure of this formula, a measured one (COD 1548551) in space group P2_1/c."]}, "run_times": {"this_property": ["Our DFT code, r²SCAN single point (10 atoms, 100 k-points): 5 s on 4 vCPUs (AMD EPYC).", "Our DFT code, HSE06 single point with band energies (10 atoms, 4×4×4 k-mesh, bands at 1 k-point): 11 s on 16 vCPUs (AMD EPYC).", "Our DFT code, r²SCAN single point with band energies (10 atoms, 6×6×6 k-mesh, bands at 4 k-points): 7 s on 4 vCPUs (AMD EPYC).", "Our DFT code, r²SCAN DFPT Γ-point phonons, permittivity and Born charges with their ground state (10 atoms, 100 k-points, further k-points of its own for the field's response): 11 s on 16 vCPUs (AMD EPYC).", "pydefect, finite-size charge corrections, 24 runs: 2 to 4 s each on 4 vCPUs, summing to 57 s.", "Its runs, timed or not, include those on the perfect crystal, and any on an element, but not those behind its hull of competing phases."]}}